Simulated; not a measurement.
{"formula": "CuSCN", "space_group": "P6_3mc", "property": "phonon spectrum", "method": {"name": "harmonic phonons by finite displacements in r²SCAN", "program": "The DFT code for the forces and phonopy 4.13 for the interpolation, with our own scripts for the force constants and sums", "known_error": "In our tests of r²SCAN on insulators without moments, the highest optical frequency at Γ, without any longitudinal shift, was typically 1.3% from the measured one (91 crystals) and the entropy at 298 K 1.2% (62), with nine in ten within about 6 and 4%, but one soft polar mode was 30% too low."}, "notes": ["The force constants are from frozen waves at 8 distinct wavevectors, on a superlattice that is at least 15 Å across.", "The LO–TO splitting is from Born charges and ε∞ found by perturbation theory with r²SCAN.", "The optical frequencies at Γ are without the shift of the longitudinal modes.", "The sums over the modes are given whether or not the crystal survives to each temperature, and leave out anharmonicity and thermal expansion.", "An instability between the calculated wavevectors could be missed, as could a weak one to a uniform strain.", "The Debye temperature is that of a Debye spectrum with the same mean frequency, and can lie far from the usual one, which rests on the sound waves.", "The dispersion's lines are in the reciprocal axes of the conventional cell, and run from Γ up to the wave that doubles the primitive cell. A point with * is interpolated, which is least sure for the lowest branches, and can make a real mode imaginary. At ζ = 0 the longitudinal modes have their shift for that direction.", "The remaining notes are on the crystal's structure and ground state.", "r²SCAN puts Cu's and Ag's filled d levels too high, so such a compound's gap is typically 0.6 to 1.1 eV too narrow, and can close."], "values": {"has_imaginary_modes": false, "highest_frequency_cm-1": 2207, "optical_frequencies_at_gamma_cm-1": [27, 27, 120, 120, 144, 144, 160, 188, 188, 205, 205, 276, 298, 420, 420, 426, 426, 771, 782, 2198, 2205], "highest_longitudinal_frequency_at_gamma_cm-1": 2207, "frequencies_at_zone_boundary_cm-1": {"A": [21, 21, 21, 21, 117, 117, 130, 130, 130, 130, 198, 198, 198, 198, 286, 286, 423, 423, 423, 423, 778, 778, 2206, 2206], "M": [50, 56, 75, 95, 116, 116, 138, 140, 151, 156, 218, 236, 270, 277, 283, 288, 418, 427, 433, 438, 769, 773, 2174, 2175], "L": [54, 54, 72, 72, 122, 122, 131, 131, 162, 162, 229, 229, 267, 267, 291, 291, 423, 423, 436, 436, 771, 771, 2175, 2175]}, "dispersion_cm-1": {"(ζ, 0, 0)": {"ζ = 0": [0, 0, 0, 27, 27, 120, 135, 144, 144, 160, 188, 188, 205, 205, 276, 298, 420, 420, 426, 426, 771, 782, 2198, 2205], "ζ = 1/8*": [21, 24, 36, 52, 59, 120, 136, 146, 147, 158, 193, 201, 210, 218, 276, 297, 420, 422, 426, 427, 770, 781, 2194, 2199], "ζ = 1/4": [40, 44, 49, 85, 88, 118, 138, 148, 151, 152, 204, 222, 232, 247, 278, 294, 419, 427, 427, 432, 768, 778, 2185, 2188], "ζ = 3/8*": [48, 55, 65, 95, 108, 116, 139, 144, 151, 155, 214, 232, 260, 270, 280, 290, 419, 427, 431, 436, 768, 775, 2177, 2178], "ζ = 1/2": [50, 56, 75, 95, 116, 116, 138, 140, 151, 156, 218, 236, 270, 277, 283, 288, 418, 427, 433, 438, 769, 773, 2174, 2175]}, "(ζ, ζ, 0)": {"ζ = 0": [0, 0, 0, 27, 27, 120, 135, 144, 144, 160, 188, 188, 205, 205, 276, 298, 420, 420, 426, 426, 771, 782, 2198, 2205], "ζ = 1/6*": [50, 52, 58, 88, 93, 119, 136, 149, 150, 153, 213, 226, 242, 251, 278, 293, 419, 426, 430, 432, 768, 777, 2182, 2184], "ζ = 1/4": [66, 70, 74, 93, 113, 120, 138, 139, 148, 159, 235, 246, 264, 266, 281, 288, 420, 429, 433, 435, 768, 773, 2174, 2174], "ζ = 1/3*": [71, 74, 88, 88, 121, 126, 126, 143, 143, 161, 248, 262, 262, 266, 284, 284, 420, 430, 434, 434, 770, 770, 2171, 2171], "ζ = 1/2": [50, 56, 75, 95, 116, 116, 138, 140, 151, 156, 218, 236, 270, 277, 283, 288, 418, 427, 433, 438, 769, 773, 2174, 2175]}, "(0, 0, ζ)": {"ζ = 0": [0, 0, 0, 27, 27, 120, 120, 144, 144, 160, 188, 188, 205, 205, 277, 298, 420, 420, 426, 426, 771, 784, 2205, 2207], "ζ = 1/8*": [6, 6, 26, 26, 33, 121, 121, 143, 143, 157, 189, 189, 204, 204, 277, 297, 420, 420, 425, 425, 772, 784, 2205, 2207], "ζ = 1/4*": [12, 12, 25, 25, 64, 123, 123, 139, 139, 149, 192, 192, 203, 203, 279, 294, 421, 421, 425, 425, 774, 783, 2205, 2207], "ζ = 3/8*": [17, 17, 24, 24, 93, 126, 126, 135, 135, 136, 195, 195, 201, 201, 282, 290, 422, 422, 424, 424, 776, 781, 2205, 2206], "ζ = 1/2": [21, 21, 21, 21, 117, 117, 130, 130, 130, 130, 198, 198, 198, 198, 286, 286, 423, 423, 423, 423, 778, 778, 2206, 2206]}}, "density_of_states": {"bin_width_cm-1": 200, "percent_of_modes": [42, 24, 17, 8, 0, 0, 0, 0, 0, 0, 8, 0]}, "mean_frequency_cm-1": 425, "mean_frequency_by_element_cm-1": {"Cu": 123, "C": 722, "N": 557, "S": 297}, "debye_temperature_of_the_mean_frequency_K": 815, "widest_gap_cm-1": 1387, "branch_groups": [{"branches": 10, "range_cm-1": [0, 165], "kinetic_energy_percent": {"Cu": 49, "N": 30, "C": 12}}, {"branches": 6, "range_cm-1": [188, 298], "kinetic_energy_percent": {"S": 68, "Cu": 17}}, {"branches": 4, "range_cm-1": [418, 438], "kinetic_energy_percent": {"C": 68, "N": 22}}, {"branches": 2, "range_cm-1": [768, 784], "kinetic_energy_percent": {"N": 40, "S": 34, "C": 25}}, {"branches": 2, "range_cm-1": [2171, 2207], "kinetic_energy_percent": {"C": 58, "N": 42}}], "zero_point_energy_meV_per_atom": 79.0, "vibrational_free_energy_meV_per_atom": {"50 K": 78, "100 K": 75, "200 K": 61, "298 K": 38, "600 K": -68, "1000 K": -261}, "vibrational_entropy_J_per_K_mol_atoms": {"50 K": 3.2, "100 K": 8.9, "200 K": 18.6, "298 K": 25.9, "600 K": 40.4, "1000 K": 52.1}, "isochoric_heat_capacity_J_per_K_mol_atoms": {"50 K": 5.5, "100 K": 11.1, "200 K": 16.8, "298 K": 19.3, "600 K": 22.1, "1000 K": 23.4}, "isochoric_specific_heat_at_298_K_J_per_g_K": 0.636, "mean_on_site_force_constant_N_per_m": {"Cu": 81, "C": 749, "N": 648, "S": 240}, "rms_displacement_along_one_axis_at_298_K_Å": {"Cu": 0.144, "C": 0.131, "N": 0.156, "S": 0.12}, "rms_displacement_along_one_axis_at_0_K_Å": {"Cu": 0.055, "C": 0.069, "N": 0.078, "S": 0.054}, "rms_displacement_by_axis_at_298_K_Å": {"Cu": {"c": 0.106, "perpendicular to c": 0.16}, "C": {"c": 0.1, "perpendicular to c": 0.144}, "N": {"c": 0.1, "perpendicular to c": 0.178}, "S": {"c": 0.1, "perpendicular to c": 0.129}}}, "measured": ["Measured on CuCSN (3-layer polytype, R3m): highest zone-centre phonon 2173 cm⁻¹ (powder, Raman)."], "structure": {"cell": {"a": 3.789, "c": 10.915}, "sites": [["Cu", "2b", "1/3", "2/3", 0], ["C", "2b", "1/3", "2/3", 0.2793], ["N", "2b", "1/3", "2/3", 0.1726], ["S", "2b", "1/3", "2/3", 0.4315]], "relaxed_in": "r²SCAN", "starting_structure": "a calculated one from the Materials Project"}, "ground_state": {"method": "r²SCAN", "program": "dft", "energy_above_hull_meV_per_atom": 286, "magnetic_order": "none"}, "notes_on_the_results": {"notes": ["The zone's boundary is listed only where a wave doubles the cell. The softest mode there has 61% of its kinetic energy on Cu and 28% on S, and moves the atoms mostly perpendicular to c."]}, "run_times": {"this_property": ["r²SCAN single point, 9 runs (8 atoms, 256 k-points): 9 to 28 s each on 4 vCPUs (AMD EPYC), summing to 3.2 min.", "r²SCAN single point, 48 runs: from 11 s (16 atoms, 128 k-points) to 45 s (32 atoms, 64 k-points) on 16 vCPUs (AMD EPYC), summing to 19 min.", "r²SCAN DFPT permittivity and Born charges with their ground state (8 atoms, 147 k-points, further k-points of its own for the field's response): 54 s on 4 vCPUs (Intel Xeon Platinum 8488C).", "phonopy, phonon spectrum and thermal properties from given force constants (8 atoms): 2 s on 4 vCPUs (AMD EPYC).", "phonopy, phonon density of states from given force constants (8 atoms): 2 s on 4 vCPUs (AMD EPYC).", "phonopy, phonon dispersion from given force constants (8 atoms): 1 s on 4 vCPUs (AMD EPYC).", "Together these used 5.4 vCPU-hours."]}}